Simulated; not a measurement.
{"material": "amorphous Ta₀.₈B₀.₂O₂.₃ on Si₃Ge", "family": "amorphous insulators on silicon, germanium and other cubic channels", "design": {"channel": "Si3Ge", "host": "Ta", "guest": "B", "share": 0.2, "nitrogen": 0}, "what": "one periodic stack of amorphous Ta₀.₈B₀.₂O₂.₃ and Si₃Ge(001), with two interfaces", "formula": "Ta27B7Ge24O94Si64", "method": "A stack is periodic, with two abrupt interfaces on Si₃Ge(001), and has no native oxide, interlayer, hydrogen or fixed charge. The insulator has just enough extra anions to take the electrons of the faces' cut bonds. The channel is an unstrained, ordered cell of eight atoms, and not a random alloy. The insulator was melted and quenched between the faces by the learned potential PET-MAD, with every mass set to 25 u, under restraints that keep the channel whole, its back bonds free of anions, the anions apart and the film unpolarised. Then r²SCAN relaxed it for up to about eight steps at one k-point, with the channel's inner planes held, and lined up the two sides by the potentials at their atoms. The insulator's edges are medians over 6 cells of the glass alone, which PET-MAD quenched and r²SCAN relaxed. They are from PBE0 with 1/ε∞ of exact exchange, in one snapshot of PET-MAD's zero-point and 300 K vibrations. The channel's edges are HSE06's at r²SCAN's lattice, with the valence edge raised as spin–orbit coupling raises r²SCAN's. The code is our DFT code, but for the channel's lattice and spin–orbit shift and the glass's ε∞, which are VASP's.", "check_against_measurements": {"summary": "This method failed its check, against internal photoemission from one group on 12 channels and photoemission from seven groups on silicon. Between channels, a change in the insulator's conduction edge over the channel's valence edge was 0.68 eV off (root mean square), where 0.5 was allowed and predicting no change gives 0.70. A change of insulator was 0.69 eV off for electrons, against 0.64, and 0.87 for holes, against 0.92. Without silica, both were about twice as far off as predicting no change. Against internal photoemission, the conduction edges of insulators other than silica lay 0.5 eV too low on silicon, on average, and 0.5 eV too high on germanium. Barriers for holes were 0.7 eV too high on average, and Al₂O₃'s and HfO₂'s on silicon 0.9 to 2.3 eV too high. Nine of the alloy channels weren't compared, SiGe among them. The channel's gap, which the barrier for electrons subtracts, is unchecked, as are the density, the permittivity and the bonds.", "properties": {}}, "caveats": ["The potential feels no long-range field, and it sets where the ions near the interface end up, and so the interface's dipole. Melting eight pairs again in r²SCAN moved their mean barriers by up to 0.7 eV, and the standard errors leave that out.", "A stack has a gap if r²SCAN gives it over 0.3 eV at its one k-point. The others are averaged in, and the mean is unsound if they are the majority.", "By our own rule, a cell is partly crystallised if its cations' strongest Bragg peak is over half a perfect crystal's. Glassy ones have 0.15 to 0.4 of it, and some lie between.", "The hybrid's gaps of these glasses can miss those of real films by about 2 eV either way. Silica's is 9.9 eV against a measured 8.9 (Afanas'ev and Stesmans, 2000)."], "against_photoemission": "This very pair wasn't compared. In the check's Ta₂O₅ on Si, the barrier for holes is 0.53 eV above one group's measured value. This design may miss by another amount.", "this_stack": {"electron_barrier_ev": 0.813, "hole_barrier_ev": 4.119, "r2scan_gap_at_one_k_point_ev": 0.553}, "mean_of_all_stacks": {"electron_barrier_ev": 0.693, "hole_barrier_ev": 4.24, "percent_with_a_gap": 80.0}, "partly_crystallised": false, "strongest_bragg_peak_of_the_cations": 0.203, "mean_atom_of_the_channel_faces": {"bonds_to_insulator_anions": 2.125, "bonds_to_insulator_cations": 0.0, "bonds_along_the_face": 0.0, "share_with_under_four_bonds": 0.0}, "largest_force_left_ev_angstrom": 0.088, "quench_ps": 13.8, "structure_from_learned_potential": {"lattice_angstrom": [[10.99, 0.0, 0.0], [0.0, 10.99, 0.0], [0.0, 0.0, 31.746]], "sites_fractional": [["Si", 0.0079, 0.0251, 0.4369], ["Si", 0.2176, 0.2252, 0.4373], ["Si", 0.9562, 0.4771, 0.4369], ["Si", 0.2509, 0.7791, 0.4341], ["Si", 0.4638, 0.9723, 0.438], ["Si", 0.7543, 0.271, 0.4271], ["Si", 0.4972, 0.5427, 0.4505], ["Si", 0.7226, 0.7165, 0.4331], ["Ge", 0.1148, 0.3749, 0.3952], ["Si", 0.3696, 0.1243, 0.3942], ["Ge", 0.1125, 0.8832, 0.3903], ["Si", 0.3688, 0.6283, 0.3946], ["Ge", 0.6028, 0.3879, 0.3914], ["Si", 0.8715, 0.126, 0.3902], ["Ge", 0.6125, 0.8678, 0.3939], ["Si", 0.8663, 0.6196, 0.3895], ["Si", 0.9975, 0.2492, 0.347], ["Ge", 0.2486, 0.0019, 0.3467], ["Si", 0.9953, 0.7472, 0.3478], ["Ge", 0.248, 0.4989, 0.3496], ["Si", 0.4953, 0.2471, 0.3482], ["Ge", 0.7455, 0.9955, 0.3484], ["Si", 0.4937, 0.7446, 0.3474], ["Ge", 0.7438, 0.4942, 0.3453], ["Si", 0.1236, 0.1264, 0.3029], ["Si", 0.3764, 0.3736, 0.3029], ["Si", 0.1236, 0.6264, 0.3029], ["Si", 0.3764, 0.8736, 0.3029], ["Si", 0.6236, 0.1264, 0.3029], ["Si", 0.8764, 0.3736, 0.3029], ["Si", 0.6236, 0.6264, 0.3029], ["Si", 0.8764, 0.8736, 0.3029], ["Si", 0.9986, 0.0014, 0.2606], ["Si", 0.2514, 0.2486, 0.2606], ["Si", 0.9986, 0.5014, 0.2606], ["Si", 0.2514, 0.7486, 0.2606], ["Si", 0.4986, 0.0014, 0.2606], ["Si", 0.7514, 0.2486, 0.2606], ["Si", 0.4986, 0.5014, 0.2606], ["Si", 0.7514, 0.7486, 0.2606], ["Ge", 0.1236, 0.3736, 0.2173], ["Si", 0.3764, 0.1264, 0.2173], ["Ge", 0.1236, 0.8736, 0.2173], ["Si", 0.3764, 0.6264, 0.2173], ["Ge", 0.6236, 0.3736, 0.2173], ["Si", 0.8764, 0.1264, 0.2173], ["Ge", 0.6236, 0.8736, 0.2173], ["Si", 0.8764, 0.6264, 0.2173], ["Si", 0.9986, 0.2486, 0.1731], ["Ge", 0.2514, 0.0014, 0.1731], ["Si", 0.9986, 0.7486, 0.1731], ["Ge", 0.2514, 0.5014, 0.1731], ["Si", 0.4986, 0.2486, 0.1731], ["Ge", 0.7514, 0.0014, 0.1731], ["Si", 0.4986, 0.7486, 0.1731], ["Ge", 0.7514, 0.5014, 0.1731], ["Si", 0.1236, 0.1264, 0.1298], ["Si", 0.3764, 0.3736, 0.1298], ["Si", 0.1236, 0.6264, 0.1298], ["Si", 0.3764, 0.8736, 0.1298], ["Si", 0.6236, 0.1264, 0.1298], ["Si", 0.8764, 0.3736, 0.1298], ["Si", 0.6236, 0.6264, 0.1298], ["Si", 0.8764, 0.8736, 0.1298], ["Si", 0.0005, 0.0014, 0.0886], ["Si", 0.2505, 0.2489, 0.0862], ["Si", 0.0007, 0.4991, 0.0871], ["Si", 0.2559, 0.748, 0.0874], ["Si", 0.4938, 0.0044, 0.0906], ["Si", 0.7483, 0.2551, 0.0905], ["Si", 0.4972, 0.5039, 0.0868], ["Si", 0.7552, 0.7443, 0.0874], ["Ge", 0.1104, 0.3574, 0.0425], ["Si", 0.3844, 0.1302, 0.0444], ["Ge", 0.1257, 0.8722, 0.0457], ["Si", 0.3873, 0.6352, 0.042], ["Ge", 0.6168, 0.3701, 0.0453], ["Si", 0.8938, 0.1506, 0.0521], ["Ge", 0.6176, 0.8727, 0.0521], ["Si", 0.8885, 0.6314, 0.0422], ["Si", 0.9771, 0.2572, 0.9858], ["Ge", 0.2806, 0.978, 0.0043], ["Si", 0.0327, 0.7379, 0.9974], ["Ge", 0.2289, 0.5173, 0.0085], ["Si", 0.5316, 0.2187, 0.9996], ["Ge", 0.7415, 0.0286, 0.023], ["Si", 0.5025, 0.7797, 0.9988], ["Ge", 0.7786, 0.4701, 0.0076], ["O", 0.0726, 0.5719, 0.899], ["Ta", 0.2297, 0.3113, 0.5405], ["O", 0.7627, 0.9169, 0.9214], ["O", 0.4799, 0.9756, 0.5823], ["O", 0.1421, 0.3703, 0.8587], ["O", 0.0396, 0.3449, 0.9479], ["O", 0.6879, 0.8662, 0.8461], ["Ta", 0.3037, 0.4096, 0.828], ["O", 0.4102, 0.711, 0.7912], ["O", 0.2902, 0.4493, 0.9619], ["Ta", 0.3512, 0.9737, 0.6889], ["O", 0.5361, 0.5167, 0.9346], ["Ta", 0.9193, 0.963, 0.941], ["O", 0.6546, 0.6985, 0.63], ["O", 0.5442, 0.3359, 0.5703], ["O", 0.0488, 0.1376, 0.8157], ["O", 0.5957, 0.756, 0.96], ["O", 0.8752, 0.5423, 0.5803], ["Ta", 0.1954, 0.6525, 0.8714], ["Ta", 0.6983, 0.607, 0.5819], ["Ta", 0.9244, 0.4381, 0.539], ["O", 0.8407, 0.3229, 0.7094], ["O", 0.9192, 0.2003, 0.6327], ["Ta", 0.5197, 0.5939, 0.7668], ["O", 0.8964, 0.9956, 0.5616], ["Ta", 0.1641, 0.1481, 0.7664], ["O", 0.3559, 0.8754, 0.4515], ["O", 0.967, 0.1229, 0.9621], ["O", 0.6528, 0.6891, 0.7902], ["O", 0.7132, 0.1194, 0.861], ["O", 0.0881, 0.6589, 0.7539], ["O", 0.6749, 0.4492, 0.616], ["B", 0.1199, 0.7318, 0.5136], ["O", 0.0907, 0.4099, 0.5536], ["O", 0.4733, 0.2765, 0.9571], ["O", 0.0913, 0.0503, 0.6119], ["B", 0.4383, 0.8642, 0.595], ["O", 0.9725, 0.0063, 0.8834], ["Ta", 0.0103, 0.3978, 0.8926], ["O", 0.5876, 0.143, 0.5388], ["O", 0.802, 0.7709, 0.4712], ["O", 0.5428, 0.5929, 0.5589], ["O", 0.3969, 0.8751, 0.9826], ["O", 0.2176, 0.9897, 0.8629], ["O", 0.2536, 0.2787, 0.791], ["O", 0.8942, 0.9605, 0.813], ["O", 0.6676, 0.6509, 0.8813], ["O", 0.009, 0.8191, 0.9538], ["O", 0.3246, 0.5276, 0.8828], ["Ta", 0.8111, 0.3925, 0.7608], ["B", 0.1083, 0.0017, 0.65], ["O", 0.1163, 0.1223, 0.4509], ["O", 0.7276, 0.8889, 0.679], ["O", 0.9422, 0.9732, 0.4782], ["Ta", 0.4117, 0.4137, 0.9239], ["O", 0.9715, 0.5163, 0.4868], ["B", 0.6136, 0.348, 0.6078], ["O", 0.6252, 0.6189, 0.4538], ["O", 0.7926, 0.0768, 0.7096], ["O", 0.7207, 0.9193, 0.7523], ["O", 0.0272, 0.0305, 0.6823], ["O", 0.6214, 0.3491, 0.8836], ["O", 0.7668, 0.7455, 0.5548], ["O", 0.5106, 0.414, 0.4811], ["O", 0.9294, 0.514, 0.7692], ["Ta", 0.7635, 0.8189, 0.7966], ["O", 0.2629, 0.2874, 0.4832], ["O", 0.5126, 0.184, 0.81], ["Ta", 0.6997, 0.4939, 0.9017], ["O", 0.4445, 0.0778, 0.8931], ["O", 0.286, 0.0895, 0.7274], ["O", 0.2236, 0.571, 0.8151], ["O", 0.8271, 0.2613, 0.7987], ["B", 0.9767, 0.6331, 0.7691], ["O", 0.9039, 0.721, 0.7872], ["Ta", 0.8732, 0.1361, 0.8398], ["O", 0.2895, 0.8203, 0.7236], ["O", 0.2609, 0.7775, 0.9044], ["O", 0.13, 0.6318, 0.9867], ["O", 0.3582, 0.5652, 0.7328], ["O", 0.566, 0.6676, 0.7122], ["O", 0.9256, 0.2472, 0.8801], ["O", 0.4784, 0.853, 0.8938], ["O", 0.1142, 0.179, 0.5442], ["Ta", 0.9231, 0.169, 0.6892], ["O", 0.7357, 0.4407, 0.5256], ["O", 0.1999, 0.6726, 0.5403], ["O", 0.8608, 0.3642, 0.4443], ["O", 0.7658, 0.519, 0.9543], ["O", 0.6357, 0.1173, 0.9898], ["O", 0.6601, 0.4615, 0.7622], ["Ta", 0.0714, 0.9449, 0.8303], ["O", 0.8468, 0.9353, 0.9951], ["Ta", 0.5817, 0.7928, 0.6739], ["Ta", 0.6365, 0.8104, 0.9019], ["O", 0.7016, 0.9648, 0.515], ["O", 0.1601, 0.7415, 0.4724], ["O", 0.504, 0.9162, 0.7097], ["O", 0.6007, 0.2396, 0.63], ["O", 0.0495, 0.2184, 0.7311], ["O", 0.2081, 0.9339, 0.6581], ["O", 0.3237, 0.4579, 0.5548], ["O", 0.8494, 0.3278, 0.9942], ["Ta", 0.3682, 0.6211, 0.5424], ["O", 0.2423, 0.0162, 0.9509], ["O", 0.3891, 0.3114, 0.8723], ["O", 0.515, 0.0276, 0.482], ["O", 0.4488, 0.4682, 0.804], ["O", 0.3362, 0.2163, 0.5764], ["O", 0.4148, 0.0913, 0.649], ["Ta", 0.328, 0.949, 0.9044], ["O", 0.103, 0.7785, 0.8402], ["O", 0.695, 0.2257, 0.4728], ["O", 0.1509, 0.9706, 0.7791], ["O", 0.3972, 0.7782, 0.5692], ["O", 0.4417, 0.8389, 0.639], ["O", 0.8872, 0.2727, 0.5525], ["B", 0.6072, 0.0394, 0.5111], ["Ta", 0.5471, 0.1901, 0.8628], ["Ta", 0.6183, 0.3252, 0.514], ["O", 0.8551, 0.4711, 0.8764], ["Ta", 0.9764, 0.1333, 0.5763], ["O", 0.01, 0.7772, 0.5262], ["Ta", 0.2652, 0.686, 0.7559], ["Ta", 0.4821, 0.1473, 0.596], ["O", 0.4068, 0.6171, 0.486], ["Ta", 0.8542, 0.8641, 0.5181], ["B", 0.7456, 0.9624, 0.7126]]}, "structure_after_r2scan": {"lattice_angstrom": [[10.99, 0.0, 0.0], [0.0, 10.99, 0.0], [0.0, 0.0, 31.746]], "sites_fractional": [["Si", 0.0108, 0.0238, 0.4325], ["Si", 0.221, 0.2228, 0.433], ["Si", 0.9616, 0.4744, 0.4329], ["Si", 0.2569, 0.7768, 0.43], ["Si", 0.4682, 0.9708, 0.4347], ["Si", 0.7569, 0.2696, 0.4234], ["Si", 0.508, 0.5322, 0.4433], ["Si", 0.7273, 0.7151, 0.429], ["Ge", 0.1193, 0.3746, 0.3928], ["Si", 0.3744, 0.1242, 0.3926], ["Ge", 0.1157, 0.8811, 0.3884], ["Si", 0.3716, 0.6267, 0.3929], ["Ge", 0.605, 0.3861, 0.3897], ["Si", 0.872, 0.1245, 0.3883], ["Ge", 0.6158, 0.8674, 0.3922], ["Si", 0.8727, 0.6203, 0.3877], ["Si", 0.9978, 0.249, 0.3459], ["Ge", 0.2506, 0.0031, 0.3455], ["Si", 0.9974, 0.7481, 0.346], ["Ge", 0.2503, 0.5002, 0.3478], ["Si", 0.4962, 0.2477, 0.3467], ["Ge", 0.746, 0.9952, 0.3469], ["Si", 0.4947, 0.7448, 0.3463], ["Ge", 0.7464, 0.4961, 0.3445], ["Si", 0.1236, 0.1264, 0.3029], ["Si", 0.3764, 0.3736, 0.3029], ["Si", 0.1236, 0.6264, 0.3029], ["Si", 0.3764, 0.8736, 0.3029], ["Si", 0.6236, 0.1264, 0.3029], ["Si", 0.8764, 0.3736, 0.3029], ["Si", 0.6236, 0.6264, 0.3029], ["Si", 0.8764, 0.8736, 0.3029], ["Si", 0.9986, 0.0014, 0.2606], ["Si", 0.2514, 0.2486, 0.2606], ["Si", 0.9986, 0.5014, 0.2606], ["Si", 0.2514, 0.7486, 0.2606], ["Si", 0.4986, 0.0014, 0.2606], ["Si", 0.7514, 0.2486, 0.2606], ["Si", 0.4986, 0.5014, 0.2606], ["Si", 0.7514, 0.7486, 0.2606], ["Ge", 0.1236, 0.3736, 0.2173], ["Si", 0.3764, 0.1264, 0.2173], ["Ge", 0.1236, 0.8736, 0.2173], ["Si", 0.3764, 0.6264, 0.2173], ["Ge", 0.6236, 0.3736, 0.2173], ["Si", 0.8764, 0.1264, 0.2173], ["Ge", 0.6236, 0.8736, 0.2173], ["Si", 0.8764, 0.6264, 0.2173], ["Si", 0.9986, 0.2486, 0.1731], ["Ge", 0.2514, 0.0014, 0.1731], ["Si", 0.9986, 0.7486, 0.1731], ["Ge", 0.2514, 0.5014, 0.1731], ["Si", 0.4986, 0.2486, 0.1731], ["Ge", 0.7514, 0.0014, 0.1731], ["Si", 0.4986, 0.7486, 0.1731], ["Ge", 0.7514, 0.5014, 0.1731], ["Si", 0.1236, 0.1264, 0.1298], ["Si", 0.3764, 0.3736, 0.1298], ["Si", 0.1236, 0.6264, 0.1298], ["Si", 0.3764, 0.8736, 0.1298], ["Si", 0.6236, 0.1264, 0.1298], ["Si", 0.8764, 0.3736, 0.1298], ["Si", 0.6236, 0.6264, 0.1298], ["Si", 0.8764, 0.8736, 0.1298], ["Si", 0.0003, 0.0023, 0.0877], ["Si", 0.2495, 0.2496, 0.0854], ["Si", 0.0025, 0.4978, 0.0864], ["Si", 0.2566, 0.749, 0.0867], ["Si", 0.4954, 0.0019, 0.0899], ["Si", 0.7501, 0.2546, 0.0894], ["Si", 0.4986, 0.5035, 0.0857], ["Si", 0.7548, 0.7445, 0.0867], ["Ge", 0.1127, 0.3596, 0.0394], ["Si", 0.3858, 0.1295, 0.0437], ["Ge", 0.1284, 0.8748, 0.0437], ["Si", 0.3894, 0.638, 0.04], ["Ge", 0.6205, 0.3714, 0.0429], ["Si", 0.8921, 0.1484, 0.0491], ["Ge", 0.6178, 0.8721, 0.0491], ["Si", 0.8905, 0.6314, 0.0412], ["Si", 0.9752, 0.2538, 0.9854], ["Ge", 0.2838, 0.9805, 0.0018], ["Si", 0.0369, 0.7367, 0.9964], ["Ge", 0.2316, 0.5214, 0.0074], ["Si", 0.533, 0.2173, 0.9986], ["Ge", 0.7378, 0.03, 0.0202], ["Si", 0.5026, 0.7817, 0.9952], ["Ge", 0.7841, 0.4705, 0.0057], ["O", 0.081, 0.5695, 0.8959], ["Ta", 0.239, 0.3039, 0.5366], ["O", 0.7709, 0.9083, 0.9157], ["O", 0.4944, 0.9701, 0.578], ["O", 0.1506, 0.3682, 0.8557], ["O", 0.0506, 0.333, 0.9452], ["O", 0.7006, 0.8502, 0.8415], ["Ta", 0.3135, 0.4055, 0.8262], ["O", 0.422, 0.705, 0.7866], ["O", 0.2898, 0.4532, 0.9595], ["Ta", 0.3587, 0.9668, 0.6864], ["O", 0.5397, 0.5088, 0.9321], ["Ta", 0.923, 0.961, 0.9397], ["O", 0.6646, 0.6913, 0.6251], ["O", 0.5498, 0.3274, 0.5684], ["O", 0.0576, 0.1332, 0.8119], ["O", 0.595, 0.7527, 0.9562], ["O", 0.8858, 0.5368, 0.5773], ["Ta", 0.2059, 0.648, 0.8694], ["Ta", 0.709, 0.5988, 0.5778], ["Ta", 0.9349, 0.4313, 0.5363], ["O", 0.8502, 0.3131, 0.7053], ["O", 0.9354, 0.1962, 0.6288], ["Ta", 0.5313, 0.5868, 0.7626], ["O", 0.9078, 0.9894, 0.5581], ["Ta", 0.1743, 0.1442, 0.7645], ["O", 0.3589, 0.8755, 0.4477], ["O", 0.9685, 0.1211, 0.9584], ["O", 0.6644, 0.6833, 0.7823], ["O", 0.7215, 0.112, 0.8578], ["O", 0.098, 0.6445, 0.7491], ["O", 0.6853, 0.4407, 0.6123], ["B", 0.1291, 0.7269, 0.5092], ["O", 0.1, 0.4012, 0.5517], ["O", 0.4723, 0.271, 0.9553], ["O", 0.1088, 0.0473, 0.6069], ["B", 0.4518, 0.8575, 0.59], ["O", 0.9778, 0.0048, 0.8793], ["Ta", 0.0206, 0.3934, 0.8918], ["O", 0.5969, 0.1378, 0.5354], ["O", 0.809, 0.7692, 0.4668], ["O", 0.5543, 0.5848, 0.5538], ["O", 0.4003, 0.8785, 0.9752], ["O", 0.228, 0.9833, 0.8624], ["O", 0.2634, 0.2775, 0.7875], ["O", 0.908, 0.9507, 0.8081], ["O", 0.6707, 0.6412, 0.8773], ["O", 0.013, 0.818, 0.9523], ["O", 0.3334, 0.5235, 0.8794], ["Ta", 0.8185, 0.381, 0.757], ["B", 0.1217, 0.9965, 0.6451], ["O", 0.1191, 0.1209, 0.446], ["O", 0.7378, 0.8723, 0.6759], ["O", 0.9481, 0.9693, 0.4742], ["Ta", 0.4123, 0.4091, 0.9236], ["O", 0.9807, 0.5058, 0.4836], ["B", 0.6235, 0.3392, 0.6052], ["O", 0.6324, 0.6148, 0.4486], ["O", 0.8017, 0.0648, 0.7018], ["O", 0.7314, 0.9155, 0.7486], ["O", 0.0375, 0.0227, 0.6764], ["O", 0.6364, 0.3427, 0.8813], ["O", 0.7751, 0.7359, 0.5492], ["O", 0.5215, 0.408, 0.4777], ["O", 0.9377, 0.5021, 0.7649], ["Ta", 0.7791, 0.8138, 0.7925], ["O", 0.2676, 0.2846, 0.4788], ["O", 0.5238, 0.1852, 0.8092], ["Ta", 0.7071, 0.4906, 0.9015], ["O", 0.4516, 0.0758, 0.8911], ["O", 0.2947, 0.0831, 0.7238], ["O", 0.2345, 0.5687, 0.8123], ["O", 0.8359, 0.249, 0.7944], ["B", 0.9871, 0.6199, 0.7651], ["O", 0.9145, 0.71, 0.7819], ["Ta", 0.8823, 0.1285, 0.8382], ["O", 0.298, 0.8118, 0.7194], ["O", 0.2717, 0.7742, 0.9013], ["O", 0.1318, 0.6314, 0.9828], ["O", 0.3631, 0.5588, 0.7287], ["O", 0.5682, 0.6524, 0.7061], ["O", 0.9343, 0.2454, 0.8753], ["O", 0.4896, 0.8533, 0.8883], ["O", 0.1212, 0.1722, 0.5379], ["Ta", 0.9336, 0.1606, 0.6851], ["O", 0.7455, 0.4348, 0.5224], ["O", 0.2119, 0.6701, 0.5351], ["O", 0.8625, 0.3653, 0.4383], ["O", 0.7651, 0.5334, 0.9537], ["O", 0.636, 0.1172, 0.9853], ["O", 0.6674, 0.4514, 0.7565], ["Ta", 0.0844, 0.9412, 0.8292], ["O", 0.8403, 0.9365, 0.99], ["Ta", 0.5892, 0.7817, 0.6698], ["Ta", 0.6435, 0.802, 0.899], ["O", 0.7103, 0.9602, 0.511], ["O", 0.1645, 0.7348, 0.4673], ["O", 0.5139, 0.9084, 0.7044], ["O", 0.6133, 0.229, 0.6266], ["O", 0.0616, 0.2073, 0.727], ["O", 0.2202, 0.9259, 0.6532], ["O", 0.3323, 0.4516, 0.5485], ["O", 0.8494, 0.3339, 0.9837], ["Ta", 0.3799, 0.6151, 0.5372], ["O", 0.2447, 0.0199, 0.9482], ["O", 0.3991, 0.3106, 0.8702], ["O", 0.5228, 0.0241, 0.4786], ["O", 0.456, 0.4628, 0.7997], ["O", 0.3449, 0.206, 0.5713], ["O", 0.4212, 0.0836, 0.6452], ["Ta", 0.3389, 0.9459, 0.9049], ["O", 0.1156, 0.7741, 0.8362], ["O", 0.7012, 0.2237, 0.4694], ["O", 0.167, 0.9675, 0.7782], ["O", 0.4131, 0.775, 0.5623], ["O", 0.4532, 0.829, 0.6334], ["O", 0.8971, 0.2648, 0.5481], ["B", 0.6152, 0.0346, 0.5079], ["Ta", 0.5574, 0.1882, 0.8621], ["Ta", 0.6257, 0.3204, 0.5117], ["O", 0.8652, 0.4682, 0.8777], ["Ta", 0.9885, 0.127, 0.5724], ["O", 0.0186, 0.7715, 0.5216], ["Ta", 0.2745, 0.6784, 0.7533], ["Ta", 0.4909, 0.1405, 0.5929], ["O", 0.4176, 0.6091, 0.4812], ["Ta", 0.8628, 0.8592, 0.514], ["B", 0.7559, 0.951, 0.7082]]}, "definitions": "The barrier for holes is the channel's valence edge less the insulator's, and that for electrons is the insulator's conduction edge less the channel's. By our own rule, the glass's valence edge passes over one filled level for every 20 anions, which in oxides usually puts it 0.2 to 0.7 eV under the highest, and with nitrogen can put it further. Its conduction edge passes over up to as many empty levels that are spread over fewer than ten atoms.", "run_times": ["r²SCAN and HSE06 on the channel's crystal in our DFT code (8 atoms): 120 s on 16 vCPUs (Intel Xeon).", "melt, quench and vibrations of the glass with PET-MAD, 6 runs (99 atoms): 1,955 to 2,280 s each on 4 vCPUs (AMD EPYC).", "r²SCAN relaxation of the glass in our DFT code, 6 runs (99 atoms): 195 to 463 s each on 16 vCPUs (AMD EPYC).", "levels of the glass in our DFT code, once with HSE06 and twice with dielectric-dependent PBE0, 6 runs (99 atoms): 195 to 840 s each on 16 vCPUs (AMD EPYC, Intel Xeon).", "melt and quench of the insulator on the channel with PET-MAD, 10 runs (216 atoms): 594 to 1,890 s each on 16 vCPUs (AMD EPYC, Intel Xeon).", "r²SCAN relaxation of the stack in our DFT code, 10 runs (216 atoms): 143 to 432 s each on 16 vCPUs (AMD EPYC, Intel Xeon)."]}